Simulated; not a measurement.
{"formula": "Na2Co2TeO6", "space_group": "C2/m", "property": "magnetic ordering temperature, exchange couplings and magnons", "method": {"name": "r²SCAN+U (U = 2.3 eV on Co) fit to collinear orders' energies, with a classical Monte Carlo", "program": "The DFT code and UppASD 6.0.2", "known_error": "On oxides and fluorides with a U it was mostly too low, and came within a quarter of the measured ordering temperature for 7 of 9 in our first test but only 1 of 11 in a second, where it gave 0.1 to 2 times the measured one, and it was far too high for a ferromagnetic iodide."}, "notes": ["These values belong to the calculated collinear order, which may well not be the real one, and another order would have others.", "The couplings are from the energies of collinear orders, with the relaxed crystal held. 20 runs were made, in cells of up to 22 atoms. The k-meshes have 40 to 84 points.", "The model leaves out anisotropy, which can hold a collinear order against a small gain.", "The Curie–Weiss temperature is much rougher than an ordering temperature, and can have the wrong sign where couplings compete.", "A coupling's neighbours are the number of such pairs that an atom of its first site has, on average.", "With the same couplings, quantum spins S would have mean-field and Curie–Weiss temperatures (S + 1)/S times as large as these classical ones.", "With a U the couplings and magnons may still be too strong. Classical spins order too low, which can hide that in the temperature.", "The values leave out spin–orbit coupling.", "The remaining notes are on the crystal's structure and ground state.", "In our tests on oxides, the gap in r²SCAN with a U missed measured ones by 0.5 eV on average, and was about as often too wide as too narrow.", "r²SCAN+U can choose the wrong magnetic order, or give one to a crystal that really has none."], "caution": "Some of these results are doubtful; see the notes after them.", "structure": {"cell": {"a": 5.368, "b": 9.081, "c": 5.749, "beta": 109.62}, "sites": [["Na", "4g", 0, 0.1781, 0], ["Co", "4h", 0, 0.3358, 0.5], ["Te", "2c", 0, 0, 0.5], ["O", "4i", 0.2322, 0, 0.3041], ["O", "8j", 0.2201, 0.1569, 0.6961]], "relaxed_in": "r²SCAN+U (U = 2.3 eV on Co)", "starting_structure": "a calculated one from the Open Quantum Materials Database"}, "values": {"neel_temperature_K": null, "mean_field_temperature_K": null, "curie_weiss_temperature_K": 13, "model_keeps_the_order": false, "magnon_bandwidth_meV": null, "mean_spins_with_what_they_induce_μB": {"Co": 3.0}, "chief_couplings": [{"pair": "Co–Co", "distance_Å": 2.98, "neighbours": 1, "spins": "parallel", "J_meV": 3.17}, {"pair": "Co–Co", "distance_Å": 3.1, "neighbours": 2, "spins": "half opposed", "J_meV": 2.75}, {"pair": "Co–Co", "distance_Å": 5.27, "neighbours": 4, "spins": "half opposed", "J_meV": -0.06}, {"pair": "Co–Co", "distance_Å": 5.37, "neighbours": 2, "spins": "opposed", "J_meV": -0.06}, {"pair": "Co–Co", "distance_Å": 5.69, "neighbours": 2, "spins": "half opposed", "J_meV": 0.01}, {"pair": "Co–Co", "distance_Å": 5.75, "neighbours": 2, "spins": "parallel", "J_meV": 0.01}, {"pair": "Co–Co", "distance_Å": 6.1, "neighbours": 1, "spins": "opposed", "J_meV": -4.8}, {"pair": "Co–Co", "distance_Å": 6.41, "neighbours": 2, "spins": "opposed", "J_meV": -0.04}, {"pair": "Co–Co", "distance_Å": 6.48, "neighbours": 2, "spins": "parallel", "J_meV": -0.02}, {"pair": "Co–Co", "distance_Å": 7.07, "neighbours": 2, "spins": "opposed", "J_meV": 0.0}, {"pair": "Co–Co", "distance_Å": 7.11, "neighbours": 4, "spins": "half opposed", "J_meV": 0.0}]}, "ground_state": {"method": "r²SCAN+U", "program": "dft", "energy_above_hull_meV_per_atom": 0, "magnetic_order": "antiferromagnetic"}, "notes_on_the_results": {"notes": ["They are fitted to E = −Σ J e·e over pairs of unit vectors, so a positive J favours parallel spins. There are 11 couplings, out to 7.1 Å, which take in those of longer bonds. The fit has no separate term for one bond within that reach, at 6.14 Å, so its coupling is either missing or taken in by others. The fit misses the energies by 0.00 meV per spin, where those energies span 8.1 meV per spin.", "All of one atom's couplings add up to: Co +8.15 meV. In such a sum each counts as positive where it favours this order. In the model, parallel spins lie 2.4 meV per spin above this order, with the structure held.", "Cooled in UppASD, the model ends in a spiral or canted state, 0.79 meV per spin below this order. That gain is 16.3% of the cooled state's energy. In that state the Co–Co pairs at 2.98 Å that are parallel in this order have a mean cosine of +0.65, and the Co–Co pairs at 3.10 Å that are opposed in this order have a mean cosine of +0.60.", "In a classical Monte Carlo (UppASD) the cooled state orders at 11 K, against 38 K in mean field. Since that state isn't the collinear order that was calculated, neither of its temperatures is given as a value. In one direction its order has next to no stiffness, since its layers or chains are hardly coupled or since couplings cancel, and a lone layer or chain of such spins never quite orders. So the Monte Carlo's figure is only an estimate: the temperature at which the order spreads across the finite sample that was simulated, or across one of its layers. Whether and where the real crystal orders would depend on its anisotropy and on quantum fluctuations, which are left out."]}, "run_times": {"this_property": ["r²SCAN+U single point, 7 runs (22 atoms, spin-polarised): from 13 s (40 k-points) to 53 s (48 k-points) on 16 vCPUs (Intel Xeon), summing to 2.5 min.", "r²SCAN+U single point, 13 runs (spin-polarised): from 35 s to 2.2 min (both of those: 22 atoms, 40 k-points) on 4 vCPUs (Intel Xeon), summing to 12 min.", "UppASD, classical Heisenberg Monte Carlo temperature scan with the model's ground state (4 spins and 48 couplings per cell, supercells of some thousands of spins): 62 s on 16 vCPUs (AMD EPYC).", "Together these used 1.8 vCPU-hours."]}}